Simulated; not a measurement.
{"formula": "BiNbO4", "space_group": "C2/c", "property": "refractive index and optical absorption", "method": {"name": "r²SCAN by independent particles, moved to HSE06's gap, without excitons, local fields, phonons or spin–orbit coupling", "program": "dft", "known_error": "In our tests on 54 crystals with direct gaps over 1.2 eV, it missed the refractive index measured below the gap by 3% on average, while Abbe numbers were about a quarter too high, and absorption near the edge was often only half the measured."}, "notes": ["If p, d or f levels of Bi form a band edge, spin–orbit coupling mixes them, which can shrink the spread between polarisations.", "The onsets share the error of HSE06's gap. In our tests on 25 oxides of early transition metals to which it gave 2 to 4 eV, HSE06 missed the measured gap, mostly an edge of absorption, by 0.4 eV on average, and was usually too wide.", "Coordinates of k are in the reciprocal axes of the conventional cell.", "The remaining notes are on the crystal's structure and ground state.", "With spin–orbit coupling a gap in r²SCAN is usually too narrow, so it needn't be nearer the real one than the gap without."], "caution": "Some of these results are doubtful; see the notes after them.", "values": {"refractive_index_at_long_wavelengths": 2.41, "electronic_permittivity": 5.8, "refractive_index_at_589_nm": 2.51, "refractive_index_at_589_nm_by_polarisation": {"along b": 2.41, "at 61° from a": 2.51, "at 21° from c": 2.61}, "birefringence_at_long_wavelengths": 0.153, "birefringence_at_589_nm": 0.195, "abbe_number": 18, "onset_of_direct_absorption_at_1_per_μm_eV": 3.81, "onset_above_band_gap_eV": 0.1, "onset_of_direct_absorption_at_10_per_μm_eV": 3.92, "direct_absorption_at_589_nm_per_μm": 0, "efficiency_of_an_ideal_solar_cell_0.5_μm_thick_by_direct_absorption_percent": 0.2}, "structure": {"cell": {"a": 7.176, "b": 11.265, "c": 5.112, "beta": 130.09}, "sites": [["Bi", "4e", 0, 0.134, 0.25], ["Nb", "4e", 0, 0.6002, 0.25], ["O", "8f", 0.1527, 0.2927, 0.6609], ["O", "8f", 0.2323, 0.4678, 0.1996]], "relaxed_in": "r²SCAN", "starting_structure": "a calculated one from the Alexandria database"}, "ground_state": {"method": "r²SCAN", "program": "dft", "energy_above_hull_meV_per_atom": 18, "magnetic_order": "none"}, "notes_on_the_results": {"notes": ["Every transition is moved up by 0.78 eV, which makes the least direct gap 3.81 eV, as in HSE06. The band gap in HSE06 is 3.71 eV, and without phonons nothing is absorbed between the two.", "The transition across r²SCAN's least direct gap, at a point near k = (0.61, 0, −0.46), is allowed: its Kane energy 2|p|²/m is 2.36 eV, as a mean over polarisations.", "Some polarisation reaches 1 per μm at 3.81 eV, and at 4.17 eV all of them do, a spread of 0.36 eV. The first polarisation lies at 13° from c and the last along b, 90° apart.", "Up to 11 eV, the mean ε₂, smoothed, has peaks of 4.3 at 4.6 eV and 7.7 at 7.4 eV.", "Spin–orbit coupling, which is left out, narrows the least direct gap by 0.32 eV, and may move the onsets by as much.", "The remaining notes are on the crystal's structure and ground state.", "The crystal lies 18 meV per atom above another structure of this formula, a measured one (COD 1532718) in space group Pnna.", "Without spin–orbit coupling, a wide gap in r²SCAN of an oxide of Bi is typically within about 10% of the measured edge of absorption."]}, "run_times": {"this_property": ["HSE06 single point with band energies (12 atoms, 60 k-points, bands at 8 k-points): 18 s on 16 vCPUs (AMD EPYC).", "r²SCAN single point with independent-particle optics, 2 runs (12 atoms, 120 k-points): 14 s (1 k-point for the optics, 30 empty bands) and 3.8 min (46 empty bands) on 4 vCPUs (AMD EPYC).", "Together these used 21 vCPU-minutes."]}}